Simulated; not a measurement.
{"formula": "Ba3Cr2MoO9", "space_group": "P6_3/mmc", "property": "relaxed structure and formation energy", "method": {"name": "r²SCAN+U (U = 1 eV on Cr and 2.7 eV on Mo)", "program": "dft", "known_error": "On oxides and halides with a U in our tests, it missed measured formation enthalpies by 0.03 eV per atom and volumes by 1% on average. Its competing phases and elements may have used any of our builds. Put on one zero, their energies agreed within 0.13 meV per atom in nine of ten, but about one magnetic run in fifty ended in another state."}, "notes": ["A learned potential took the relaxation's first steps, and DFT finished it. No distortion of lower symmetry was looked for, except any that an order of spins or orbitals brings, so the crystal may be unstable against one.", "The hull is built from a list of measured and predicted phases of these elements, in the same method. Most of those were relaxed by a learned potential and then loosely by DFT, which in a few left the potential's cell as it was.", "The energies of the metals with a U, and of O₂, F₂ and Cl₂, each have a shift that is fitted to measured formation enthalpies.", "A label such as Ba1 counts that element's sites, in the structure's order.", "The formation energy is relative to bcc Ba, Cr's fitted energy, Mo's fitted energy and O₂'s fitted energy.", "Our list of phases has no other structure of this formula, so none was compared.", "Its gap is called direct or indirect in the zone of the magnetic cell, which is twice as large as the crystal's primitive cell and folds its bands.", "In our tests on oxides, the gap in r²SCAN with a U missed measured ones by 0.5 eV on average, and was about as often too wide as too narrow.", "r²SCAN+U can choose the wrong magnetic order, or give one to a crystal that really has none."], "values": {"formation_energy_eV_per_atom": -2.737, "energy_above_hull_meV_per_atom": 0, "band_gap_eV": 1.56, "gap_is_direct": false, "least_direct_gap_eV": 1.67, "density_g_per_cm3": 6.37, "volume_Å3_per_atom": 13.13, "magnetic_order": "antiferromagnetic", "kind_of_order_is_decided_in_this_method": true, "net_moment_μB_per_formula_unit": 0.0, "dimensions_of_bonding": 3, "is_polar": false, "nearest_neighbours_Å": {"Mo–O": 1.93, "Cr–O": 1.95, "Ba–O": 2.76}, "neighbours": {"Ba1": "12 O (6 at 2.86 and 6 at 2.88 Å) [BaO₁₂ anticuboctahedron]", "Ba2": "12 O (3 at 2.76, 6 at 2.87 and 3 at 3.03 Å) [BaO₁₂ cuboctahedron]", "Cr": "6 O (3 at 1.95 and 3 at 2.05 Å) [CrO₆ octahedron, angles 83 to 92°]", "Mo": "6 O at 1.93 Å [MoO₆ octahedron]", "O1": "2 Cr at 1.95 Å (81° apart) and 4 Ba (2 at 2.76 and 2 at 2.86 Å)", "O2": "1 Mo at 1.93 Å, 1 Cr at 2.05 Å (Mo–O–Cr 179°) and 4 Ba (2 at 2.87, 1 at 2.88 and 1 at 3.03 Å)"}, "shortest_distances_of_other_pairs_Å": {"Cr–Cr": 2.53, "Ba–Cr": 3.39, "Ba–Mo": 3.5, "Ba–Ba": 3.9, "Cr–Mo": 3.98}, "lowest_mixture_of_other_formulas": [{"formula": "Ba2MoO5", "space_group": "Pna2_1", "share_of_atoms": 0.533, "formation_energy_eV_per_atom": -2.771, "structure_is_by_analogy": true}, {"formula": "BaCr2O4", "space_group": "Pmmn", "share_of_atoms": 0.467, "formation_energy_eV_per_atom": -2.611, "structure_is_from": "the Materials Project"}], "energy_above_that_mixture_meV_per_atom": -40}, "structure": {"cell": {"a": 5.702, "c": 13.992}, "sites": [["Ba", "2b", 0, 0, 0.25], ["Ba", "4f", "1/3", "2/3", 0.1007], ["Cr", "4f", "1/3", "2/3", 0.6597], ["Mo", "2a", 0, 0, 0], ["O", "6h", 0.5162, 0.0324, 0.25], ["O", "12k", 0.1608, 0.3216, 0.5783]], "relaxed_in": "r²SCAN+U (U = 1 eV on Cr and 2.7 eV on Mo)", "before_relaxation": {"source": "a calculated one from the Materials Project", "space_group": "P6_3/mmc", "cell": {"a": 5.797, "c": 14.243}, "sites": [["Ba", "2b", 0, 0, 0.25], ["Ba", "4f", "1/3", "2/3", 0.1022], ["Cr", "4f", "1/3", "2/3", 0.6594], ["Mo", "2a", 0, 0, 0], ["O", "6h", 0.5154, 0.0308, 0.25], ["O", "12k", 0.1604, 0.3208, 0.5783]]}}, "notes_on_the_results": {"notes": ["Through its 12 O, Ba1 shares faces with 6 Ba, 6 Cr and 2 Mo, and corners with 12 Ba. Through its 12 O, Ba2 shares faces with 7 Ba, 4 Cr and 3 Mo, and corners with 9 Ba and 3 Cr. Through its 6 O, Cr shares faces with 7 Ba and 1 Cr, and corners with 3 Ba and 3 Mo. Through its 6 O, Mo shares faces with 8 Ba, and corners with 6 Cr.", "The relaxed crystal is itself among the listed phases, one from the Materials Project, and the Materials Project or the COD lists a sample in its space group.", "Occupations of the d shells' natural orbitals, out of 1 for each spin, with U = 1 eV on Cr and 2.7 eV on Mo: Cr, majority 0.97 × 2, 0.96, 0.32 × 2 and minority 0.25 × 2, 0.12, 0.11 × 2; Mo, majority 0.42, 0.41, 0.40 × 3 and minority 0.40 × 4, 0.36."]}, "run_times": {"relaxation_and_ground_state": ["The learned potential PET-OMat, first guess at the structure, which DFT may not use (30 atoms): 10 s on 4 vCPUs (AMD EPYC).", "r²SCAN+U single point, 7 runs (30 atoms, 32 k-points): from 9 s (light settings) to 31 s (spin-polarised, light settings) on 4 vCPUs (AMD EPYC), summing to 2.2 min.", "r²SCAN+U single point, 8 runs (spin-polarised): from 17 s (60 atoms, 16 k-points, light settings) to 53 s (60 atoms, 48 k-points) on 16 vCPUs (AMD EPYC), summing to 3.6 min.", "r²SCAN+U relaxation, 5 runs (spin-polarised): from 17 s (30 atoms, 32 k-points, 7 steps) to 84 s (60 atoms, 45 k-points, 6 steps) on 16 vCPUs (AMD EPYC), summing to 3.1 min.", "r²SCAN+U single point with band energies, 3 runs (60 atoms, 48 k-points, spin-polarised): from 40 s (bands at 7 k-points) to 57 s (bands at 16 k-points) on 16 vCPUs (AMD EPYC), summing to 2.5 min.", "Together these used 2.6 vCPU-hours."]}}